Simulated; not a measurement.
{"step": "WCl2* → WCl* + Cl*", "face": "W(110)", "about": "Part of a network of reactions for the thermal atomic layer deposition of W on itself. The slab was cut from the crystal at rev-vdW-DF2's lattice (a = 3.172 Å), and is 6.7 Å thick, with its lowest 50% of atoms held. In rev-vdW-DF2's tests of this slab with Cl, CO and an adatom, a finer k-mesh than the energies' moved an energy of adsorption by up to 0.04 eV (2.1%), a wider cell (where the site was the same) by 0.010 eV (0.5%), and more held layers by 0.02 eV (0.8%), where the percentages are of those energies' mean size.", "method": "Plane-wave PAW DFT in our DFT code. rev-vdW-DF2 made the structures and vibrations, from starts that learned potentials proposed, and r²SCAN+rVV10, optB88-vdW and RPBE are single points on those structures. optB88-vdW is close kin to rev-vdW-DF2, so their agreement shows little, and RPBE has no dispersion, so it binds large fragments too weakly. A star marks what is adsorbed. Each fragment is alone in its cell on a clean face, where a film that grows is crowded and rough. Energies are electronic, with no zero-point energy unless they say so. The slab is W64, with its lowest 32 atoms held, in a cell of 1.14 nm² by 22.5 Å, with a dipole correction. Its k-mesh is 3×3 for structures and 3×3 for energies, which are extrapolated from a Gaussian smearing of 0.2 eV. Each energy had a search for lower electronic states. rev-vdW-DF2's also tested for a magnet, and the other methods have spin only where it found one. Wavenumbers are with the slab held still, so by the reduced mass the stretch of a bond to one of its atoms is too low, by up to about half where that atom is much the lighter. Reactants and products are each at their lowest found, and apart, from runs that aren't among those timed here. Atoms count as bonded within 1.22 times the sum of their covalent radii plus 0.1 Å, and hollows of different stacking aren't told apart.", "search": "The learned potential PET-MAD began 18 scans and 40 guesses with the bonds half made, and refined the lowest, which it also tried at 24 other places. Another learned potential climbed from 32 copies of the lowest tops. DFT tried 4 of the lowest paths, and a lower one may exist. Moves between sites and conformers are taken to be faster than the step. One calculator jumped between all these structures, which is the likely cause of any warning on its trajectory's energy.", "known_errors": ["Against 15 barriers of small molecules on Ru, Rh, Ir and NiAl, derived from measurements (three are those of functionals that match molecular beams, one of them RPBE), the mean absolute error was 0.41 eV (46% of the mean size) in rev-vdW-DF2, 0.50 (55%) in r²SCAN+rVV10, 0.35 (39%) in optB88-vdW and 0.16 (18%) in RPBE. On average rev-vdW-DF2 put the 7 from the gas 0.56 eV (77%) too low, the 5 splittings on the surface 0.29 eV (31%) too low and the 3 recombinations 0.28 eV (22%) too high. In rev-vdW-DF2, 29 differences between them of over 0.2 eV (0.87 on average) were 58% off, and 86% had the right sign. So rev-vdW-DF2 missed our pass mark (0.2 eV and 25%, with differences under 50% off and 85% right in sign). RPBE met it. Trends between faces are barely tested. No measured case had a halogen, a precursor or a large ligand, or was on Mo or a silicide.", "In all 26 whole reactions that were checked against tabulated enthalpies (of metal halides, carbonyls and RuO₄), all four methods put the way from the gaseous precursor to the film too far uphill, by a mean 1.6 to 1.9 eV a molecule (47% to 57% of the mean size). Their spread doesn't show this error, and how it's shared among the steps is unknown.", "A random 162 steps were searched again on PET-MAD alone, about three times as hard and from another seed. In rev-vdW-DF2 its top was over 0.1 eV lower (about 14% of a typical barrier) in 24, and that much higher in 11. Only 10 of the lower ones were converged saddles that lead to the products, and those were at most 0.5 eV lower.", "As a test of the program alone, VASP made r²SCAN+rVV10 single points on the same structures for 1099 steps of smaller fragments without spin. Its barriers differed from our DFT code's by a mean 0.004 eV (0.6% of their mean size), and by at most 0.03."], "outcome": "The top is a saddle that was converged on DFT's forces, with a negative curvature along its mode. DFT relaxations from its two sides gave the structures before and after it. Those could stop at 0.05 eV/Å, so either may be a shelf and no true minimum.", "top_above_the_reactants_eV": {"rev-vdW-DF2": 0.74, "r²SCAN+rVV10": 0.8, "optB88-vdW": 0.75, "RPBE": 0.79, "range": "0.06 eV, 8% of their mean size (0.06 eV without RPBE)"}, "reaction_energy_eV": {"rev-vdW-DF2": 0.08, "r²SCAN+rVV10": -0.05, "optB88-vdW": 0.09, "RPBE": -0.1, "range": "0.19 eV, of values near zero (0.14 eV without RPBE)", "signs": "differ"}, "rates": {"about": "By transition-state theory, at kT/h over the highest in free energy of the top and the two sides, with no tunnelling, diffusion or count of equivalent paths. Where two fragments meet, a constant is per site, and is to be multiplied by both coverages. The adsorbate's atoms vibrate harmonically on a rigid slab, with imaginary modes and those under 50 cm⁻¹ raised to that, which understates the entropy of what is loosely bound.", "°C": [200, 300, 400], "forward": {"rev-vdW-DF2_zero_point_change_to_the_top_eV": -0.02, "rev-vdW-DF2_prefactor_over_the_top_at_300_°C_per_s": "1.2e+13", "log10_rate_constant_per_s": {"rev-vdW-DF2": [5.3, 6.7, 7.7], "r²SCAN+rVV10": [4.7, 6.2, 7.3], "optB88-vdW": [5.3, 6.7, 7.7], "RPBE": [4.8, 6.3, 7.3], "range": [0.6, 0.5, 0.4], "range_without_RPBE": [0.6, 0.5, 0.4]}}, "backward": {"rev-vdW-DF2_zero_point_change_to_the_top_eV": -0.01, "rev-vdW-DF2_prefactor_over_the_top_at_300_°C_per_s": "4.2e+12", "log10_rate_constant_per_s": {"rev-vdW-DF2": [5.7, 6.9, 7.8], "r²SCAN+rVV10": [3.7, 5.3, 6.4], "optB88-vdW": [5.8, 7.0, 7.8], "RPBE": [3.2, 4.9, 6.1], "range": [2.6, 2.1, 1.7], "range_without_RPBE": [2.1, 1.7, 1.4]}}}, "in_rev-vdW-DF2": {"apart": {"WCl2*": "W to 4 W; Cl to 1 W (×2)", "WCl*": "W to 4 W", "Cl*": "Cl to 3 W"}, "along_the_path": {"before": {"eV_against_the_top_on_the_structures_mesh": -0.74, "parting_W1–Cl3_Å": 2.35, "bonded": "W to 4 W; Cl to 1 W (×2)"}, "top": {"eV_against_the_top_on_the_structures_mesh": 0.0, "parting_W1–Cl3_Å": 3.09, "bonded": "W to 4 W; Cl to 1 W; Cl to 2 W"}, "after": {"eV_against_the_top_on_the_structures_mesh": -0.39, "parting_W1–Cl3_Å": 4.07, "bonded": "W to 4 W; Cl to 1 W; Cl to 3 W"}}, "at_the_top": {"bonds_to_the_slab_Å": {"W1–W(s)": [2.47, 2.52, 2.86, 2.93], "Cl2–W(s)": [2.62], "Cl3–W(s)": [2.48, 2.74]}, "own_bonds_Å": {"W1–Cl2": 2.37}, "bader_charge_e": -0.88, "bader_charges_e": {"W1": 0.29, "Cl2": -0.57, "Cl3": -0.6}, "work_function_eV": {"clean": 5.02, "with_it": 4.75}, "d_band_centre_of_the_bonded_atoms_when_clean_eV": 0.0, "largest_move_of_a_slab_atom_Å": 0.15, "wavenumbers_cm-1": "129i 48 60 83 103 141 164 239 287", "structure_Å": "W1 0.00 0.00 1.92; Cl2 1.76 -1.34 2.76; Cl3 -2.15 2.19 2.26; W(s) -0.91 -1.41 0.04; W(s) -1.83 1.14 0.04; W(s) 1.85 -1.41 0.15; W(s) 0.97 1.21 0.00; W(s) -2.73 3.74 0.08"}}, "run_times": ["a search for a fragment's poses with the learned potential PET-MAD (67 atoms): 266 s on 16 vCPUs (AMD EPYC).", "a search for a step's saddles with the learned potential PET-MAD (67 atoms): 270 s on 16 vCPUs (AMD EPYC).", "rev-vdW-DF2 search for a saddle and its ends in our DFT code, with the learned potential PET-MAD choosing the steps, 2 runs (67 atoms): 846 to 1,089 s each on 16 vCPUs (AMD EPYC, Intel Xeon).", "rev-vdW-DF2 relaxation of a slab in our DFT code (64 atoms): 78 s on 16 vCPUs (Intel Xeon).", "rev-vdW-DF2 single point on a slab in our DFT code, with a search for lower electronic states, 3 runs (64 to 67 atoms): 35 to 871 s each on 16 vCPUs (AMD EPYC, Intel Xeon).", "r²SCAN+rVV10 single point on a slab in our DFT code, with a search for lower electronic states, 2 runs (64 to 67 atoms): 122 to 196 s each on 16 vCPUs (AMD EPYC, Intel Xeon).", "optB88-vdW single point on a slab in our DFT code, with a search for lower electronic states, 2 runs (64 to 67 atoms): 44 to 75 s each on 16 vCPUs (AMD EPYC).", "RPBE single point on a slab in our DFT code, with a search for lower electronic states, 2 runs (64 to 67 atoms): 36 to 43 s each on 16 vCPUs (AMD EPYC).", "searches for saddles and their ends with a learned potential, and not DFT (67 atoms): 17 s on one shared H100.", "rev-vdW-DF2 force constants of an adsorbate by finite differences in our DFT code (67 atoms): 567 s on 16 vCPUs (AMD EPYC)."]}